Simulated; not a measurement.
{"formula": "CsCaBiCl6", "space_group": "P312", "property": "orbital make-up of the electronic states", "method": {"name": "r²SCAN+rVV10, with Löwdin's projections of the states", "program": "our DFT code", "known_error": "In our tests on 61 crystals, our DFT code and VASP agreed within 0.05 eV on a centre and 1 point on a share nine times in ten, but another choice of orbitals often changes a share by 10 to 60% of itself, and typically moves a centre by 0.1 eV, or by 0.3 for an early metal's d and 0.7 for a metal's p."}, "notes": ["Our DFT code projects the states on free atoms' orbitals, made orthogonal by Löwdin's method, and our own script averages over energy, so counts and shares are approximate.", "A shell's centre is the mean energy of the middle 80% of its filled states, over all its element's atoms, and its marks are the means around their 10% and 90% points. Its count includes its share of the bonds, so a formally empty shell has one too.", "Energies are from the valence-band top, and states are counted down to −17 eV. A shell may have gaps between its marks, so its centre is a mean and needn't be a level. Weight in a distant band can pull a mark far out, and the centre too.", "The shares of the highest filled and the lowest empty state are means over any states that are degenerate with them. Those within 0.3 eV can differ, since a flatter band nearby can outweigh that state.", "The rest of the states lies in shells that aren't named, such as most elements' outer s, or in no orbital, as between the atoms. Most metals' empty p shells aren't projected on, so their neighbours' counts and shares take in part of that weight.", "The empty d shell of Ca is projected on for the shares, and not for the counts.", "The empty d shell of Cs isn't projected on, so the other atoms' shares take in part of that weight.", "The d shell of Ca is wide enough to take in part of the neighbours' states, so its weight in the filled states can be too high.", "These states are calculated without spin–orbit coupling, which would split Bi 6p and Cs 5p.", "The remaining notes are on the crystal's structure and ground state.", "Without spin–orbit coupling, the gap in r²SCAN+rVV10 of a compound of Pb, Bi or Po can be far wider than the real one, as it is in PbTe and Bi₂Te₃.", "With spin–orbit coupling a gap in r²SCAN+rVV10 is usually too narrow, so it needn't be nearer the real one than the gap without."], "structure": {"cell": {"a": 7.129, "c": 7.372}, "sites": [["Cs", "1a", 0, 0, 0], ["Ca", "1d", "1/3", "2/3", 0.5], ["Bi", "1f", "2/3", "1/3", 0.5], ["Cl", "6l", 0.3794, 0.0011, 0.7122]], "relaxed_in": "r²SCAN+rVV10", "starting_structure": "a calculated one from the Alexandria database"}, "values": {"filled_shells": {"Cs 5p": {"electrons_per_atom": 6.0, "centre_eV": -6.04, "lower_mark_eV": -6.1, "upper_mark_eV": -5.8}, "Bi 6s": {"electrons_per_atom": 2.0, "centre_eV": -8.58, "lower_mark_eV": -12.6, "upper_mark_eV": -1.1}, "Bi 6p": {"electrons_per_atom": 1.8, "centre_eV": null, "lower_mark_eV": null, "upper_mark_eV": -2.9}, "Cl 3p": {"electrons_per_atom": 5.6, "centre_eV": -1.43, "lower_mark_eV": -2.8, "upper_mark_eV": -0.7}}, "shares_within_0.3_eV_of_the_valence_band_top_percent": {"Cl 3p": 83, "Bi 6s": 15, "Ca 3d": 1, "the rest": 1}, "shares_within_0.3_eV_of_the_conduction_band_bottom_percent": {"Bi 6p": 62, "Cl 3p": 22, "Ca 3d": 1, "the rest": 14}, "shares_of_the_highest_filled_state_percent": {"Cl 3p": 84, "Bi 6s": 15, "Ca 3d": 1, "the rest": 1}, "shares_of_the_lowest_empty_state_percent": {"Bi 6p": 63, "Cl 3p": 20, "Ca 3d": 2, "the rest": 15}}, "ground_state": {"method": "r²SCAN+rVV10", "program": "our DFT code", "energy_above_hull_meV_per_atom": 38, "magnetic_order": "none"}, "notes_on_the_results": {"notes": ["Part of Bi 6p lies far down, among the s bands, which pull its lower mark down to −13.8 eV, and can pull its centre too, which comes out at −4.31 eV, so neither is given as a value.", "The highest energy at which Cs 5p holds most of the states is −5.96 eV, and the next band begins 2.85 eV above that."]}, "run_times": {"this_property": ["Our DFT code, r²SCAN+rVV10 single point with density of states, 2 runs (9 atoms, 4×4×4 k-mesh, 648-point k-mesh for the density of states): 24 to 39 s each on 16 vCPUs (Intel Xeon).", "Of these, the runs added for the analysis of the shells (methods run: r²SCAN+rVV10) used 6.4 vCPU-minutes.", "Of these, the runs added for the analysis of the band edges (methods run: r²SCAN+rVV10) used 10 vCPU-minutes.", "A calculation may also rest on runs that weren't added for it."]}}